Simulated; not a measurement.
{"formula": "CaTiSiO5", "space_group": "C2/c", "property": "point defect", "of": {"defect": "Si vacancy"}, "method": {"name": "HSE06 supercell at one k-point, with the atoms held where r²SCAN left them after a search in PBEsol, and corrected for its size", "program": "VASP 6.6.1, with our DFT code for the band gap and the permittivities, and pydefect 0.10.1 for the correction"}, "notes": ["Charges from +4 to −4 were calculated, in a supercell of 80 atoms whose images lie 9.9 Å apart. There, at one mean-value k-point, away from Γ, VASP relaxed 66 defect structures with PBEsol, and then, with r²SCAN, the best at each charge that the defect held. A relaxation stops, often at its first step in the second functional, once it is predicted to gain under 4 meV more in the first or 8 meV in the second, and that gain is counted. One that runs out of steps may have up to 50 meV left. The size correction (after Kumagai and Oba) uses a static permittivity of 13 to 191 by axis.", "At a charge of −2 or above, the vacancy's holes can bond the anions around it in many ways. So further starting structures brought those anions together, or moved one towards the empty site. The most promising new structures, if any, were also relaxed in r²SCAN, and count where it finds them clearly lower. A still lower one isn't ruled out.", "Each charge's spin was chosen at a k-point that splits degenerate levels, and in PBEsol unless another came close there, so a higher one may be the true one. Only the nearest neighbours are listed, so longer bonds may be left out.", "In such a compound of Ti, HSE06's gap may be too wide as well as too narrow, and the levels' depths err with it.", "The remaining notes are on the crystal's structure and ground state.", "A measured crystal that otherwise matches it is reported with a distortion to a lower symmetry, which the calculated one lacks.", "In a wide-gap oxide of Ti, V, Nb, Ta, Mo or W, the gap in r²SCAN is typically 0 to 15% below the measured edge of absorption, by our tests."], "caution": "Some of these results are doubtful; see the notes after them.", "structure": {"cell": {"a": 6.574, "b": 8.697, "c": 7.038, "beta": 113.81}, "sites": [["Ca", "4e", 0, 0.3296, 0.25], ["Ti", "4a", 0, 0, 0], ["Si", "4e", 0, 0.681, 0.25], ["O", "4e", 0, 0.0702, 0.25], ["O", "8f", 0.1013, 0.2125, 0.6169], ["O", "8f", 0.1853, 0.4352, 0.9102]], "relaxed_in": "r²SCAN", "starting_structure": "a calculated one from the Materials Project"}, "values": {"host_band_gap_eV": 4.69, "stable_charges": [4, 2, 1, -2, -4], "further_charges_may_be_stable": true, "transition_levels": [{"charges": "+4/+2", "above_valence_band_eV": null, "below_conduction_band_eV": null}, {"charges": "+2/+1", "above_valence_band_eV": 1.99, "below_conduction_band_eV": 2.69}, {"charges": "+1/-2", "above_valence_band_eV": 2.05, "below_conduction_band_eV": 2.64}, {"charges": "-2/-4", "above_valence_band_eV": 2.29, "below_conduction_band_eV": 2.4}]}, "ground_state": {"method": "r²SCAN", "program": "our DFT code", "energy_above_hull_meV_per_atom": 0, "magnetic_order": "none"}, "notes_on_the_results": {"notes": ["VASP then ran HSE06 on nine of the defect's structures and on the perfect cell, with the atoms held. Those are the states that were stable in r²SCAN or might become so, and the hybrid hasn't tested any other charge. The valence-band top is the perfect cell's highest level, moved by r²SCAN's step from its k-point to the true top, and the gap of 4.7 eV is HSE06's by our DFT code.", "A hybrid can put a charge's structures and spins in another order than r²SCAN does, and tends to favour bonds between anions. So any other one that r²SCAN had relaxed was to be repeated too, if by r²SCAN's differences of energy it would come within 0.2 eV of being stable in HSE06, or within 0.8 eV where it has more such bonds than r²SCAN's choice. That added three runs, at a charge of +1 and 0. For the charge of 0, a state with one more such bond and no unpaired electron lies 0.13 eV below the first one that HSE06 ran, and takes its place. r²SCAN had put it 0.11 eV above its own choice.", "As the Fermi level rises through the gap, the defect's charge goes from +4 to +2, then +1, then −2, then −4. (+2/+1) lies 1.99 eV above the valence-band top and 2.69 eV below the conduction-band bottom. (+1/−2) lies 2.05 eV above the valence-band top and 2.64 eV below the conduction-band bottom. It takes more than one electron at once (negative U), and there the charge 0 lies 0.22 eV higher and −1 lies 0.23 eV higher. (−2/−4) lies 2.29 eV above the valence-band top and 2.40 eV below the conduction-band bottom. It takes more than one electron at once (negative U), and there the charge −3 lies 0.33 eV higher.", "At a charge of −4, its 4 nearest O (at first 1.64 Å away) move about 0.25 Å outwards. At a charge of −2, one O atom nearby moves 1.0 Å away from the site, and then has 1 O at 1.49 Å. At a charge of +1, with one unpaired electron and 75% of the atoms' spin on two O, one O atom nearby moves 1.8 Å, into the empty site, and then has 2 O at 1.37 Å. At a charge of +2, one O atom nearby moves 1.3 Å towards the site, and then has 2 O at 1.44 Å, while one other O atom moves 1.3 Å towards the site, and 4 atoms have between them formed 3 O–O bonds of 1.44 Å. At a charge of +4, with two unpaired electrons and 97% of the atoms' spin on two O, one O atom nearby moves 1.0 Å away from the site, and then has 1 O at 1.47 Å, while 3 other O atoms move 0.9 to 1.0 Å, and 6 atoms have between them formed 3 O–O bonds of 1.22 to 1.47 Å.", "At a charge of −1, HSE06 leaves a force of 1.5 eV/Å, net of any in the perfect cell, on an atom of a localised state that misses being stable by 0.23 eV, so that state might gain up to some tenths of an eV by relaxing.", "The study in r²SCAN has these doubts, which the hybrid hasn't tested. With the Fermi level at the valence-band top, Ti on Si's site and a distant vacancy of Ti together cost 0.6 eV less, so there this vacancy may turn into such a pair.", "At one or more charges, the potentials at the distant atoms, on which the correction for the supercell's size is aligned, disagree among themselves. So that correction is unusually uncertain there, and the values that it's likeliest to spoil aren't given."], "on_the_method": {"known_error": "This sort of defect wasn't checked systematically, but donors' levels deeper than 0.1 eV were 0.3 eV from measured ones on average, and anion vacancies' 0.5 eV."}}, "run_times": {"this_property": ["Our DFT code, r²SCAN single point (16 atoms, 48 k-points): 8 s on 4 vCPUs (AMD EPYC).", "Our DFT code, HSE06 single point with band energies (16 atoms, 30 k-points, bands at 5 k-points): 61 s on 16 vCPUs (AMD EPYC).", "Our DFT code, r²SCAN single point with band energies (16 atoms, 120 k-points, bands at 4 k-points): 12 s on 4 vCPUs (AMD EPYC).", "Our DFT code, r²SCAN DFPT Γ-point phonons, permittivity and Born charges with their ground state (16 atoms, 48 k-points, further k-points of its own for the field's response): 27 s on 16 vCPUs (AMD EPYC).", "Our DFT code, r²SCAN DFPT Γ-point phonons with their ground state (16 atoms, 245 k-points): 56 s on 16 vCPUs (AMD EPYC).", "pydefect, finite-size charge corrections, 72 runs: 2 to 6 s each on 4 vCPUs, summing to 4.2 min.", "Its runs, timed or not, include those on the perfect crystal, and the semilocal search for the defect's structures."]}}